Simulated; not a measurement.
{"formula": "Cs2SBr4", "space_group": "I4/mmm", "property": "effective masses", "method": {"name": "r²SCAN+rVV10 without spin–orbit coupling or phonons, as the bare bands' conductivity masses, averaged over each edge's carriers at 300 K", "program": "The DFT code and BoltzTraP2 26.3.1", "known_error": "We have no test on bands as narrow as its holes', whose masses depend strongly on the functional, and whose real carriers often hop as small polarons, while in our tests the electrons' masses of 12 semiconductors were 8% off HSE06's."}, "notes": ["A carrier's mass is the harmonic mean over directions.", "The distance to the next band is the least at one k-point, among the states within 0.1 eV of the edge.", "Values are capped at 50 mₑ. A heavier mass is only rough, and the interpolation's noise can make it far too light.", "Coordinates of k are in the reciprocal axes of the conventional cell.", "The remaining notes are on the crystal's structure and ground state.", "The gap of a halide in r²SCAN+rVV10 is typically 25 to 35% too narrow, by our tests."], "structure": {"cell": {"a": 7.621, "c": 9.79}, "sites": [["Cs", "4d", 0, 0.5, 0.25], ["S", "2a", 0, 0, 0], ["Br", "8h", 0.2346, 0.2346, 0]], "relaxed_in": "r²SCAN+rVV10", "starting_structure": "a calculated one from the Alexandria database"}, "values": {"electron_mass_mₑ": 0.76, "electron_masses_by_direction_mₑ": {"in the ab plane": 0.51, "along c": "over 50"}, "electron_density_of_states_mass_mₑ": 3.8, "effective_density_of_conduction_states_at_300_K_per_cm3": 1.8e+20, "conduction_bottom_at": "near k = (0.5, 0, 0)", "distance_to_the_next_conduction_band_eV": 0.7, "hole_mass_mₑ": 14, "hole_masses_by_direction_mₑ": {"in the ab plane": 10, "along c": "over 50"}, "hole_density_of_states_mass_mₑ": 16, "effective_density_of_valence_states_at_300_K_per_cm3": 1.5e+21, "valence_top_at": "zone-boundary point k = (0.5, 0.5, 0.5)", "distance_to_the_next_valence_band_eV": 0.5}, "ground_state": {"method": "r²SCAN+rVV10", "program": "dft", "energy_above_hull_meV_per_atom": 83, "magnetic_order": "none"}, "notes_on_the_results": {"notes": ["Electrons, whose edge lies at a point near k = (0.5, 0, 0): 0.51 mₑ in the ab plane and 200 along c, with a harmonic mean of 0.76. Their density-of-states mass, with all bands and valleys, is 3.78 mₑ. At the edge's own wavevector, the next band lies 0.90 eV higher. Among the states within 0.1 eV of the edge, that vertical distance falls to about 0.70 eV.", "Holes, whose edge lies at the zone-boundary point k = (0.5, 0.5, 0.5): 10.3 mₑ in the ab plane and 69 along c, with a harmonic mean of 14.4. Their density-of-states mass, with all bands and valleys, is 15.6 mₑ. At the edge's own wavevector, the next band lies 0.57 eV lower. Among the states within 0.1 eV of the edge, that vertical distance falls to about 0.50 eV."]}, "run_times": {"this_property": ["r²SCAN+rVV10 single point with band energies, 2 runs (7 atoms, 45 k-points): 10 s (bands at 1 k-point) and 14 s (bands at 27 k-points) on 4 vCPUs (Intel Xeon).", "r²SCAN+rVV10 single point with band energies, 5 runs (7 atoms, 45 k-points): from 12 s (bands at 239 k-points) to 17 s (bands at 320 k-points) on 16 vCPUs (Intel Xeon), summing to 75 s.", "BoltzTraP2, band interpolation and Boltzmann transport (7 atoms, 3 bands, 642 irreducible k-points): 18 s on 4 vCPUs (AMD EPYC).", "Together these used 23 vCPU-minutes."]}}